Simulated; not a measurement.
{"series": "Ru adatoms on monolayer WSe₂, under strain", "what_changes": "the biaxial strain", "about": "These values are gathered from the members' own records, and the series may have further members that aren't given here. A pair of members is compared in the methods that have both. The methods disagree on it if two put it in opposite orders, each by more than any stated margin, and it's otherwise too close to tell if one is within that margin. Signs are counted likewise. A percentage is null where the mean size is within the margin. Agreement between methods doesn't show that they're right.", "quantities": [{"quantity": "barrier for hopping, in the easiest direction, in eV", "methods_and_checks": ["Plane-wave PAW in the DFT code. Sites and paths were searched on a learned potential that was corrected to each member's first method, and were converged in every semilocal one, while any hybrid's values are single points. A barrier for hopping is the highest saddle on the lowest route that was found from the adatom's lowest site to a copy of it, less that site's energy. On flat faces, mostly of metals, r²SCAN+rVV10's barriers have a median error of 26% against 87 measurements, which misses our mark of 20%. Only 9 of them weren't on metals."], "members": [{"member": "no strain", "r²SCAN+rVV10": 0.92, "rev-vdW-DF2": 1.003, "PBEsol": 1.203, "HSE06": 0.739}, {"member": "1.5% of biaxial tension", "r²SCAN+rVV10": 1.019, "rev-vdW-DF2": 1.083, "PBEsol": 1.277, "HSE06": 0.847}, {"member": "3% of biaxial tension", "r²SCAN+rVV10": 1.04, "rev-vdW-DF2": 1.072, "PBEsol": 1.164, "HSE06": 1.04}], "agreement": {"margin": 0.02, "all methods": {"on_each_member's_sign": {"agree": 3, "disagree": 0}, "on_each_pair's_order": {"agree": 1, "disagree": 2}}, "rev-vdW-DF2 against r²SCAN+rVV10": {"on_each_member's_sign": {"agree": 3, "disagree": 0}, "on_each_pair's_order": {"agree": 2, "disagree": 0, "too_close_to_tell": 1}, "mean_difference": 0.0597, "mean_absolute_difference_as_percent_of_the_mean_size": 6.0, "mean_absolute_difference_in_changes_between_members_as_percent_of_their_mean_size": 42.5}, "PBEsol against r²SCAN+rVV10": {"on_each_member's_sign": {"agree": 3, "disagree": 0}, "on_each_pair's_order": {"agree": 1, "disagree": 2}, "mean_difference": 0.222, "mean_absolute_difference_as_percent_of_the_mean_size": 22.3, "mean_absolute_difference_in_changes_between_members_as_percent_of_their_mean_size": 132.5}, "HSE06 against r²SCAN+rVV10": {"on_each_member's_sign": {"agree": 3, "disagree": 0}, "on_each_pair's_order": {"agree": 3, "disagree": 0}, "mean_difference": -0.118, "mean_absolute_difference_as_percent_of_the_mean_size": 11.8, "mean_absolute_difference_in_changes_between_members_as_percent_of_their_mean_size": 150.8}}}, {"quantity": "adsorption energy, in eV", "methods_and_checks": ["Plane-wave PAW in the DFT code. Sites and paths were searched on a learned potential that was corrected to each member's first method, and were converged in every semilocal one, while any hybrid's values are single points. An adsorption energy is from the clean slab and the free atom, and is negative where the atom binds. Against 26 measured adsorption energies of metal atoms, nearly all on metals, r²SCAN+rVV10's median error is 26% (0.53 eV; always guessing the measured median gives 15%), and it binds too strongly in 21. That misses our mark of 10%."], "members": [{"member": "no strain", "r²SCAN+rVV10": -2.164, "rev-vdW-DF2": -2.518, "PBEsol": -3.075, "HSE06+D3(BJ)": -2.152}, {"member": "1.5% of biaxial tension", "r²SCAN+rVV10": -2.269, "rev-vdW-DF2": -2.602, "PBEsol": -3.15, "HSE06+D3(BJ)": -2.248}, {"member": "3% of biaxial tension", "r²SCAN+rVV10": -2.379, "rev-vdW-DF2": -2.691, "PBEsol": -3.232, "HSE06+D3(BJ)": -2.344}], "agreement": {"margin": 0.02, "all methods": {"on_each_member's_sign": {"agree": 3, "disagree": 0}, "on_each_pair's_order": {"agree": 3, "disagree": 0}}, "rev-vdW-DF2 against r²SCAN+rVV10": {"on_each_member's_sign": {"agree": 3, "disagree": 0}, "on_each_pair's_order": {"agree": 3, "disagree": 0}, "mean_difference": -0.333, "mean_absolute_difference_as_percent_of_the_mean_size": 14.7, "mean_absolute_difference_in_changes_between_members_as_percent_of_their_mean_size": 19.5}, "PBEsol against r²SCAN+rVV10": {"on_each_member's_sign": {"agree": 3, "disagree": 0}, "on_each_pair's_order": {"agree": 3, "disagree": 0}, "mean_difference": -0.882, "mean_absolute_difference_as_percent_of_the_mean_size": 38.8, "mean_absolute_difference_in_changes_between_members_as_percent_of_their_mean_size": 27.0}, "HSE06+D3(BJ) against r²SCAN+rVV10": {"on_each_member's_sign": {"agree": 3, "disagree": 0}, "on_each_pair's_order": {"agree": 3, "disagree": 0}, "mean_difference": 0.0227, "mean_absolute_difference_as_percent_of_the_mean_size": 1.0, "mean_absolute_difference_in_changes_between_members_as_percent_of_their_mean_size": 10.7}}}]}